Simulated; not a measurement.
{"title": "Selective deposition: Hf(NMe₂)₄ [tetrakis(dimethylamido)hafnium] on a layer of the inhibitor HCOOH [formic acid] on amorphous SiO₂ with 4.1 OH per nm²", "layer": {"each_molecule_binds_by": "HCOOH + OH* → CHO₂* + H₂O", "molecules_in_the_full_cell": 6, "molecules_per_nm2": 4.1, "note": "The layer is taken as given here, whether or not it would form and last at a process's temperature."}, "notation": "A star marks what is bound to the surface, and an inhibitor's group is written as its formula in square brackets.", "series": [{"series": "Selective deposition: Hf(NMe₂)₄ [tetrakis(dimethylamido)hafnium] on a layer of HCOOH [formic acid] on each surface", "what_changes": "the surface"}, {"series": "Selective deposition: each precursor on a layer of HCOOH [formic acid] on amorphous SiO₂ with 4.1 OH per nm²", "what_changes": "the precursor"}, {"series": "Selective deposition: Hf(NMe₂)₄ [tetrakis(dimethylamido)hafnium] on a layer of each inhibitor on amorphous SiO₂ with 4.1 OH per nm²", "what_changes": "the inhibitor"}], "method": {"slab": "The slab was cut from a glass that the learned potential PET-MAD-S 1.6 quenched from the melt, and that r²SCAN+rVV10 relaxed to zero stress. Its lower part is held, and the cut bonds there are capped with H or OH. That potential chose which silanols to condense, and annealed the top, and r²SCAN+rVV10 then chose among several forms. Learned potentials proposed the layer's packing. For this record DFT relaxed all but the 34 held atoms of the slab's 113 (Si₂₉C₆H₁₂O₆₆), in a periodic cell of 12.05 by 12.04 Å at 91° (1.45 nm²) that is 30 Å high. Those atoms and that height are the full layer's.", "dft": "Plane-wave PAW DFT, with a cutoff of 540 eV (around which the plane waves fade out), the Γ point alone, Gaussian smearing of 0.01 eV and a dipole correction. Each gas is one molecule in a box, at the same cutoff. Structures were converged on r²SCAN+rVV10's own forces, to 0.05 eV/Å, or at worst 0.1, unless a doubt says otherwise, by our optimiser, in which a learned potential only chooses the next point. Each energy is then a single point with a search for lower electronic states, magnetic ones included. The values in HSE06-D3(BJ), optB88-vdW, rev-vdW-DF2 and ωB97M-V are such single points on r²SCAN+rVV10's structures, and not those methods' own minima or saddles.", "search": "The structures were proposed by the potential PET-MAD (PET-MAD-S 1.6, learned from r²SCAN without spin), with D3(BJ) added. For binding, the whole precursor was dropped on the layer from up to 32 starts, and the lowest were briefly annealed with the layer. A reaction's own start counts as bound too, unless the potential's way in to it has a hump that would hinder it. A lower start behind such a hump is noted, or listed as a reaction if it binds by over 1.8 eV. Each search's energies count from the lowest, in DFT, of a few forms of the layer alone, among them any lower one that it had itself made. These reactions were searched, unless a note says otherwise: up to three sorts with the face itself, at the roomiest places that the layer leaves, and the likeliest of a few sorts of attack on the inhibitor. For each, the precursor was lowered into the layer from up to 32 starts, held with its bonds half made, and annealed. The lowest structures were climbed to saddles, or scanned along those bonds. Where the top was low, the precursor was also drawn back out by stages, to look for a higher point on its way in. DFT then converged the best path's top and its products, but didn't follow the path between them. A saddle has a negative curvature in DFT along the reacting bonds, and may have soft unstable motions besides. Where none was reached, the top is a structure that springs held, without the springs' energy, which can lie above or below the true saddle. Where the way in has a top too, the values are for the one whose free energy at 500 K is estimated to be higher, and each rate takes whichever is higher by its own method and temperature. A second learned potential also annealed some of the best structures, and its structure is used where DFT found that clearly lower. A lower pose or path, or another reaction altogether, may exist.", "states": "All of these are r²SCAN+rVV10's, unless a key names another method. An atom's number is its place in the cell, and a bonded neighbour is any atom within about 1.3 times the sum of the covalent radii, which at a saddle can be a mere contact. Energies count from the surface before the step, with any arriving gas far away. A slab's gap and edges are those of the whole thin slab at its k-points, surface states and underside included, so they aren't the material's own. The dipole is the whole cell's, and is positive where its positive end is on top. The room above a site is the mean distance to the inhibitors' nearest heavy atom from points 1.5, 3 and 4.5 Å above it, each counted up to 6 Å. Positions are those of the precursor and the atoms that hold it, with the vacuum along +z.", "rates": "Rates are by transition-state theory, from each named method's energies on r²SCAN+rVV10's structures, with a value for each temperature. The spread is the range of the methods' logarithms. rev-vdW-DF2 and optB88-vdW are close kin, so their agreement shows little. Gases are ideal, with their translation, rigid rotation, symmetry number and spin. Estimated vibrations come from a rule of ours, which turns a gas's rigid motions into soft vibrations and is fitted to calculated ones, so their prefactors are only typical ones. On 919 calculated states, most of them outside that fit, it misses the free energy's thermal part by 12% on average (about 13-fold in a rate at 280 °C), and by far more with bulky ligands, so it's shifted to match a like calculated state where there is one. For a bulky precursor that is bonded or reacting on an insulator's layer, that shift instead comes from fits of ours to how tightly its structure is held, made on about 4,000 calculated states. With each face left out in turn, they miss those states' thermal part by 5% on average (about threefold in a rate at 250 °C). They're less sure in the most crowded states, and at a top that is no saddle. Every site is taken to cover 0.2 nm², to match the calculated one, to ignore its neighbours and to trap each molecule that strikes it while it's empty. Desorption follows from that by detailed balance. “At once” marks a constant over kT/h, about 10¹³ s⁻¹, where this theory fails and no spread is given. A reaction's rate is how fast an unreacted site is converted for good, if that were its only reaction. A product can fall back until its by-product leaves, or until a further step uses it up, which is assumed to take a second. Only the time that a site spends unreacted is counted, so a rate can exceed that step's. A reaction with no barrier, whose product lies below the bound molecule, is taken straight from the gas, with no wait as that molecule, so its rate is an upper limit. The rate includes the wait for a molecule, so it can't exceed the collisions, and methods that all reach that limit may still differ on the barrier. Tunnelling, other conformers and a weakly bound molecule's free gliding are left out, so the spread isn't the whole error. These are single steps on an ideal face, and not rates of growth."}, "known_errors": ["This method's transition states missed our check against measurements: r²SCAN+rVV10 put 18 of 19, mostly of small molecules on silicon and metals, lower against the gas than experiments do, and was off by 0.38 eV on average (76% of their mean size, or 3.7 decades in a rate at 250 °C), and rev-vdW-DF2 by 0.30 eV (59%). A second check judged r²SCAN+rVV10's mean errors by pass marks that we fixed beforehand. Its measurements are mostly of small molecules, and its desorptions mostly of weakly bound ones, near 200 K. The 55 free-energy barriers to desorption from metals were 22% off, mostly too high, which passes, but is no better than guessing one value for all (rev-vdW-DF2 was 30% off, mostly too low, and misses). Without Au and Ag r²SCAN+rVV10's error is 32%, which would miss. The 31 on bare oxides and graphite were 18% off, which passes (rev-vdW-DF2 was 29% off, and misses). The 20 prefactors of desorption were 1.5 decades off, mostly too high, which only just passes, but is no better than guessing one value for all. The 16 free-energy barriers to a first reaction on metals were 26% off, mostly too low, which misses (rev-vdW-DF2 was 26% off, mostly too low, and misses). The 14 free-energy barriers to a layer's decomposition on metals were 51% off, mostly too high, which misses, and is no better than guessing one value for all (rev-vdW-DF2 was 50% off, and misses). The worst was four times too high, in a perfect layer that left its fragments no free site, and 3 more layers gave no value. The 10 chances that a precursor reacts at a collision were 4.2 decades off, too high in 8, which misses, and is no better than guessing one value for all (rev-vdW-DF2 was 4.0 decades off, too high in 8, and misses). About half of those references are our estimates from the dose that saturates a face, whereas the calculation is for its best site. The 12 chances that H₂ or CH₄ reacts at a collision with a metal were 1.6 decades off, too high in 12, which passes (rev-vdW-DF2 was 1.0 decades off, too high in 10, and passes). The 43 full layers' densities were 27% off, which misses. On metals the outcome was right for 42 of 43 molecules that react on heating, and 18 of 27 that leave whole, which misses. Another 5 of its slowest cases hadn't ended. No rate was checked for a precursor of Mo, Ru or Hf, on a native oxide, or for any precursor on a layer.", "The layer is one packing in a small periodic cell, on an ideal slab, and a missing molecule repeats in every cell. A real layer has a range of gaps, and boundaries and dirt, and can spread aside to make room. A co-reactant can also change it, as by hydrolysing a silane's remaining ligands. So these numbers don't say whether a real film grows. No barrier in a layer has been checked against a measurement.", "Forty cases on layers were searched again, from another seed and with twice the effort. In r²SCAN+rVV10, 76 bound states moved by 0.06 eV on average (5% of the binding), and three were lower by 0.2 to 0.9 eV. 126 reactions' tops moved by 0.15 eV (13% of their mean distance from the gas's level): 12 were lower by 0.2 to 1.3 eV, and 14 higher by 0.2 to 1.0. So the fastest rate at 250 °C moved over a hundredfold on 17 of 75 faces. Both searches share their potentials and their rules for sites, and can miss the same path.", "Outside the rates, energies are electronic ones, extrapolated to no smearing, with no zero-point, thermal or entropy terms and no spin–orbit coupling. They hold for this slab and coverage, and the slab's size wasn't varied for this case.", "These are calculated steps on ideal slabs, and no forecast of whether or where a film grows, even where the methods agree. A rule that we built on such steps called 22 of 50 published cases of selective deposition rightly (44%), where always saying “no selectivity” gets 25.", "The SiO₂ slab isn't in its lowest form. The values here count from the slab as it was prepared, unless they say otherwise."], "doubts": ["This is one patch of 1.5 nm² of one glass, whose sites differ from each other and from other patches'. It has strained small rings, and hollows about 5 Å deep."], "on_the_full_layer": {"the_layer_alone": {"room_above_the_roomiest_site_Å": 4.3, "gap_eV": {"r²SCAN+rVV10": 5.36, "HSE06-D3(BJ)": 6.58}, "band_edges_from_the_vacuum_eV": {"r²SCAN+rVV10": {"highest_filled": -7.72, "lowest_empty": -2.36}, "HSE06-D3(BJ)": {"highest_filled": -8.65, "lowest_empty": -2.06}}, "dipole_e_Å": -0.87}, "binding": {"value": {"quantity": "adsorption energy of the whole precursor, which is negative where it binds", "eV": {"r²SCAN+rVV10": -0.92, "HSE06-D3(BJ)": -0.82, "optB88-vdW": -1.07, "rev-vdW-DF2": -0.67, "ωB97M-V": -1.0}, "agreement": "The slab's 5 methods with dispersion agree on the sign, and span 0.40 eV, or 43% of r²SCAN+rVV10's value."}, "held_by": "bonding of its Hf to an inhibitor's O", "shortest_distances_Å": {"its Hf to an inhibitor's O": 2.44}, "height_of_its_Hf_above_the_undisturbed_layer's_highest_heavy_atom_Å": 0.8, "bader_charge_of_the_bound_molecule_e": 0.06}, "reactions": [{"sort": "an attack at the O that anchors the inhibitor, with a ligand going to the face's Si", "equation": "[CHO₂]* + Hf(NMe₂)₄ → NMe₂* + [CHO₂]Hf(NMe₂)₃", "outcome": "DFT converged a saddle, which in the learned potential leads from the whole precursor to the products. On the way in between the inhibitors, the potential found no hump that lay above both its own top of the reaction and a level 1.1 eV under the gas.", "doubts": ["Some of these results are doubtful; see the notes after them."], "values": [{"quantity": "energy of the saddle, from the layer and the gas apart", "eV": {"r²SCAN+rVV10": 0.14, "HSE06-D3(BJ)": 0.47, "optB88-vdW": 0.06, "rev-vdW-DF2": 0.43, "ωB97M-V": 0.1}, "agreement": "The slab's 5 methods with dispersion agree on the sign, and span 0.41 eV, or 293% of r²SCAN+rVV10's value."}, {"quantity": "barrier, from the bound precursor to the saddle", "eV": {"r²SCAN+rVV10": 1.06, "HSE06-D3(BJ)": 1.29, "optB88-vdW": 1.13, "rev-vdW-DF2": 1.11, "ωB97M-V": 1.09}, "agreement": "The slab's 5 methods with dispersion span 0.23 eV, or 22% of r²SCAN+rVV10's value."}, {"quantity": "reaction energy with all the products on the surface, from the layer and the gas apart", "eV": {"r²SCAN+rVV10": -1.9, "HSE06-D3(BJ)": -1.7, "optB88-vdW": -1.96, "rev-vdW-DF2": -1.62, "ωB97M-V": -1.95}, "agreement": "The slab's 5 methods with dispersion agree on the sign, and span 0.34 eV, or 18% of r²SCAN+rVV10's value."}, {"quantity": "reaction energy with its last product in the gas, from the layer and the gas apart", "eV": {"r²SCAN+rVV10": -1.14, "HSE06-D3(BJ)": -1.07, "optB88-vdW": -1.09, "rev-vdW-DF2": -1.07, "ωB97M-V": -1.19}, "agreement": "The slab's 5 methods with dispersion agree on the sign, and span 0.12 eV, or 11% of r²SCAN+rVV10's value."}], "states": [{"state": "the reaction's top", "energy_eV": 0.14, "lengths_Å": {"Hf114–O98": 4.09, "N116–Si72": 2.92, "Hf114–N116": 2.24, "O98–Si72": 1.64}, "height_of_its_Hf_above_the_undisturbed_layer's_highest_heavy_atom_Å": 1.2, "bonded_neighbours_Å": {"Si72": "O70 1.63, O98 1.64, O60 1.65, O110 1.66", "O98": "C99 1.35, Si72 1.64", "Hf114": "N143 2.04, N134 2.05, N125 2.09, N116 2.24, O112 2.37, O108 2.40", "N116": "C115 1.46, C117 1.46, Hf114 2.24"}, "bader_charges_e": {"Si72": 3.33, "O98": -1.43, "Hf114": 2.53, "N116": -1.21}, "gap_eV": {"r²SCAN+rVV10": 1.73, "HSE06-D3(BJ)": 2.56}, "dipole_e_Å": -1.06}, {"state": "the products on the surface", "energy_eV": -1.9, "lengths_Å": {"Hf114–O98": 2.14, "N116–Si72": 1.67, "Hf114–N116": 4.83, "O98–Si72": 4.83}, "height_of_its_Hf_above_the_undisturbed_layer's_highest_heavy_atom_Å": 1.8, "bonded_neighbours_Å": {"Si72": "O60 1.63, O70 1.64, O110 1.70, N116 1.67", "O98": "C99 1.28, Hf114 2.14", "Hf114": "N143 2.04, N134 2.05, N125 2.06, O98 2.14, O108 2.35, O112 2.39", "N116": "C115 1.46, C117 1.46, Si72 1.67"}, "bader_charges_e": {"Si72": 3.3, "O98": -1.3, "Hf114": 2.54, "N116": -1.6}, "gap_eV": {"r²SCAN+rVV10": 2.05, "HSE06-D3(BJ)": 2.99}, "dipole_e_Å": -1.05}, {"state": "the surface without what leaves", "energy_eV": -1.14, "lengths_Å": {"N116–Si72": 1.67}, "bonded_neighbours_Å": {"Si72": "O60 1.63, O70 1.64, O110 1.69, N116 1.67", "N116": "C115 1.46, C117 1.46, Si72 1.67"}, "bader_charges_e": {"Si72": 3.3, "N116": -1.59}, "gap_eV": {"r²SCAN+rVV10": 4.03, "HSE06-D3(BJ)": 5.03}, "dipole_e_Å": -0.8}], "notes_on_the_results": {"doubts": ["Its saddle is so flat that the precursor's and the reacting atoms' vibrations show no unstable mode, so it may be only a shoulder."]}}, {"sort": "the reaction of a pose as DFT relaxed it", "equation": "Hf(NMe₂)₄ → its products* (C–N formed and Hf–N parted)", "outcome": "A pose that the learned potential had reached from the gas, with springs keeping the precursor whole, reacted as DFT relaxed it. No barrier before that pose was searched for.", "doubts": ["Some of these results are doubtful; see the notes after them."], "values": [{"quantity": "reaction energy with all the products on the surface, from the layer and the gas apart", "eV": {"r²SCAN+rVV10": -1.91, "HSE06-D3(BJ)": -1.81, "optB88-vdW": -1.8, "rev-vdW-DF2": -1.53, "ωB97M-V": -2.02}, "agreement": "The slab's 5 methods with dispersion agree on the sign, and span 0.49 eV, or 26% of r²SCAN+rVV10's value."}], "states": [{"state": "the products on the surface", "energy_eV": -1.91, "height_of_its_Hf_above_the_undisturbed_layer's_highest_heavy_atom_Å": 1.1, "bonded_neighbours_Å": {"Hf114": "N143 2.03, N125 2.04, N134 2.05, N116 2.55, O108 2.06"}, "bader_charges_e": {"Hf114": 2.49}, "gap_eV": {"r²SCAN+rVV10": 2.31, "HSE06-D3(BJ)": 3.19}, "dipole_e_Å": -0.8}], "positions_Å": {"the products on the surface": "C99 5.88 5.82 15.55; O108 6.16 4.15 17.69; Hf114 6.50 5.85 18.80; C115 5.30 7.95 16.43; N116 5.23 6.50 16.69; C117 3.81 6.09 16.74; H118 6.34 8.26 16.39; H119 4.79 8.19 15.48; H120 4.81 8.50 17.23; H121 3.29 6.73 17.45; H122 3.73 5.06 17.08; H123 3.34 6.18 15.76; C124 8.64 5.44 20.93; N125 7.82 4.79 19.93; C126 8.16 3.38 19.85; H127 9.72 5.36 20.68; H128 8.39 6.50 21.01; H129 8.50 4.98 21.92; H130 7.57 2.88 19.09; H131 7.99 2.88 20.82; H132 9.23 3.24 19.61; C133 8.84 7.78 18.39; N134 7.48 7.65 18.85; C135 7.09 8.82 19.61; H136 9.16 6.88 17.85; H137 9.54 7.93 19.23; H138 8.98 8.64 17.72; H139 6.08 8.71 20.01; H140 7.77 8.98 20.47; H141 7.12 9.74 19.01; C142 3.97 7.10 20.04; N143 4.94 6.03 20.09; C144 4.67 5.13 21.19; H145 4.18 7.80 19.23; H146 2.95 6.72 19.89; H147 3.96 7.68 20.97; H148 5.42 4.34 21.23; H149 4.68 5.66 22.15; H150 3.68 4.66 21.09"}, "notes_on_the_results": {"doubts": ["Bonds that the equation doesn't show have changed in the products on the surface (O100–C107 formed), and its energy includes that."]}}], "not_searched": ["The layer leaves no site for exchange of its NMe₂ with the face's O–H."], "rates": {"celsius": [150, 250, 350], "gas_pressure_Pa": 10, "log10_collisions_with_a_site_per_second": [4.1, 4.1, 4.0], "the_whole_molecule": {"vibrations": "estimated", "entropy_of_adsorption_J_per_mol_K_at_250_C_and_1_bar": -249, "desorption": {"log10_prefactor_per_second_at_250_C": 20.9, "arrhenius_activation_energy_eV_at_250_C": {"r²SCAN+rVV10": 0.82, "optB88-vdW": 0.97, "ωB97M-V": 0.9}, "log10_rate_constant_per_second": {"r²SCAN+rVV10": [11.1, 13.0, "at once"], "rev-vdW-DF2": ["at once", "at once", "at once"], "optB88-vdW": [9.3, 11.5, 13.0], "HSE06-D3(BJ)": [12.2, "at once", "at once"], "ωB97M-V": [10.2, 12.2, "at once"]}}, "log10_share_of_sites_taken_if_it_did_not_react": {"r²SCAN+rVV10": [-7.0, -8.9, -10.2], "rev-vdW-DF2": [-9.9, -11.3, -12.2], "optB88-vdW": [-5.1, -7.4, -8.9], "HSE06-D3(BJ)": [-8.1, -9.8, -10.9], "ωB97M-V": [-6.0, -8.1, -9.6], "spread": [4.8, 3.9, 3.3]}}, "reactions": [{"equation": "[CHO₂]* + Hf(NMe₂)₄ → NMe₂* + [CHO₂]Hf(NMe₂)₃, where the inhibitor's group is in square brackets", "vibrations": "estimated", "over_its_transition_state_from_the_bound_molecule": {"log10_prefactor_per_second_at_250_C": 11.6, "log10_rate_constant_per_second": {"r²SCAN+rVV10": [-1.6, 0.9, 2.6], "rev-vdW-DF2": [-2.2, 0.4, 2.2], "optB88-vdW": [-2.5, 0.2, 2.0], "HSE06-D3(BJ)": [-4.5, -1.4, 0.7], "ωB97M-V": [-2.1, 0.5, 2.3], "spread": [2.9, 2.3, 1.9]}}, "log10_rate_per_site_per_second_if_it_were_the_only_reaction": {"r²SCAN+rVV10": [-8.6, -8.0, -7.6], "rev-vdW-DF2": [-12.1, -10.8, -10.0], "optB88-vdW": [-7.6, -7.2, -6.9], "HSE06-D3(BJ)": [-12.6, -11.2, -10.3], "ωB97M-V": [-8.1, -7.6, -7.2], "spread": [5.0, 4.0, 3.4]}}, {"equation": "Hf(NMe₂)₄ → its products* (C–N formed and Hf–N parted)", "note": "No barrier was found on the path to its product. By r²SCAN+rVV10 at 150 °C its product mostly falls back, so its rate rests on the assumed further step, and would be higher if that is quicker.", "vibrations": "estimated", "log10_rate_of_first_reaching_its_product_per_site_per_second": {"r²SCAN+rVV10": [4.1, 4.1, 4.0], "rev-vdW-DF2": [4.1, 4.1, 4.0], "optB88-vdW": [4.1, 4.1, 4.0], "HSE06-D3(BJ)": [4.1, 4.1, 4.0], "ωB97M-V": [4.1, 4.1, 4.0], "spread": [0.0, 0.0, 0.0]}, "log10_rate_per_site_per_second_if_it_were_the_only_reaction": {"r²SCAN+rVV10": [3.2, -0.9, -3.7], "rev-vdW-DF2": [-1.2, -4.5, -6.7], "optB88-vdW": [2.0, -1.9, -4.5], "HSE06-D3(BJ)": [2.1, -1.8, -4.4], "ωB97M-V": [4.0, 0.2, -2.8], "spread": [5.2, 4.7, 3.9]}}]}}, "on_the_layer_with_one_molecule_missing": {"the_layer_alone": {"room_above_the_roomiest_site_Å": 4.6, "gap_eV": {"r²SCAN+rVV10": 5.44, "HSE06-D3(BJ)": 6.6}, "band_edges_from_the_vacuum_eV": {"r²SCAN+rVV10": {"highest_filled": -7.86, "lowest_empty": -2.42}, "HSE06-D3(BJ)": {"highest_filled": -8.78, "lowest_empty": -2.18}}, "dipole_e_Å": -0.96}, "binding": {"value": {"quantity": "adsorption energy of the whole precursor, which is negative where it binds", "eV": {"r²SCAN+rVV10": -1.11, "HSE06-D3(BJ)": -0.98, "optB88-vdW": -1.23, "rev-vdW-DF2": -0.84, "ωB97M-V": -1.18}, "agreement": "The slab's 5 methods with dispersion agree on the sign, and span 0.39 eV, or 35% of r²SCAN+rVV10's value."}, "held_by": "bonding of its Hf to an inhibitor's O", "shortest_distances_Å": {"its Hf to an inhibitor's O": 2.47}, "height_of_its_Hf_above_the_undisturbed_layer's_highest_heavy_atom_Å": 0.2, "bader_charge_of_the_bound_molecule_e": 0.06}, "reactions": [{"sort": "exchange of its NMe₂ with the face's O–H", "equation": "O–H* + Hf(NMe₂)₄ → O–Hf(NMe₂)₃* + HNMe₂"}, {"sort": "an attack at the O that anchors the inhibitor, with a ligand going to the face's Si", "equation": "[CHO₂]* + Hf(NMe₂)₄ → NMe₂* + [CHO₂]Hf(NMe₂)₃", "outcome": "DFT converged a saddle, which in the learned potential leads from the whole precursor to the products.", "doubts": ["Its way in between the inhibitors wasn't followed all the way from the gas, and may have a higher point."], "values": [{"quantity": "energy of the saddle, from the layer and the gas apart", "eV": {"r²SCAN+rVV10": -0.25, "HSE06-D3(BJ)": 0.06, "optB88-vdW": -0.36, "rev-vdW-DF2": 0.09, "ωB97M-V": -0.37}, "agreement": "The slab's 5 methods with dispersion disagree on the sign, and span 0.46 eV, or 184% of r²SCAN+rVV10's value."}, {"quantity": "barrier, from the bound precursor to the saddle", "eV": {"r²SCAN+rVV10": 0.86, "HSE06-D3(BJ)": 1.05, "optB88-vdW": 0.87, "rev-vdW-DF2": 0.93, "ωB97M-V": 0.81}, "agreement": "The slab's 5 methods with dispersion span 0.24 eV, or 28% of r²SCAN+rVV10's value."}, {"quantity": "reaction energy with all the products on the surface, from the layer and the gas apart", "eV": {"r²SCAN+rVV10": -1.63, "HSE06-D3(BJ)": -1.59, "optB88-vdW": -1.81, "rev-vdW-DF2": -1.46, "ωB97M-V": -1.7}, "agreement": "The slab's 5 methods with dispersion agree on the sign, and span 0.35 eV, or 21% of r²SCAN+rVV10's value."}, {"quantity": "reaction energy with its last product in the gas, from the layer and the gas apart", "eV": {"r²SCAN+rVV10": -0.98, "HSE06-D3(BJ)": -0.89, "optB88-vdW": -0.95, "rev-vdW-DF2": -0.91, "ωB97M-V": -1.04}, "agreement": "The slab's 5 methods with dispersion agree on the sign, and span 0.15 eV, or 15% of r²SCAN+rVV10's value."}], "states": [{"state": "the reaction's top", "energy_eV": -0.25, "lengths_Å": {"Hf112–O100": 2.66, "N114–Si72": 2.72, "Hf112–N114": 2.23, "O100–Si72": 1.67}, "height_of_its_Hf_above_the_undisturbed_layer's_highest_heavy_atom_Å": -0.3, "bonded_neighbours_Å": {"Si72": "O90 1.63, O70 1.64, O60 1.66, O100 1.67", "O100": "C101 1.40, Si72 1.67, Hf112 2.66", "Hf112": "N132 2.02, N141 2.05, N123 2.11, N114 2.23, O110 2.39, O100 2.66", "N114": "C115 1.46, C113 1.46, Hf112 2.23"}, "bader_charges_e": {"Si72": 3.32, "O100": -1.42, "Hf112": 2.49, "N114": -1.22}, "gap_eV": {"r²SCAN+rVV10": 2.23, "HSE06-D3(BJ)": 3.31}, "dipole_e_Å": -0.51}, {"state": "the products on the surface", "energy_eV": -1.63, "lengths_Å": {"Hf112–O100": 2.08, "N114–Si72": 1.68, "Hf112–N114": 5.18, "O100–Si72": 5.12}, "height_of_its_Hf_above_the_undisturbed_layer's_highest_heavy_atom_Å": 0.7, "bonded_neighbours_Å": {"Si72": "O60 1.63, O90 1.65, O70 1.65, N114 1.68", "O100": "C101 1.30, Hf112 2.08", "Hf112": "N123 2.01, N141 2.03, N132 2.05, O100 2.08, O110 2.40", "N114": "C115 1.45, C113 1.46, Si72 1.68"}, "bader_charges_e": {"Si72": 3.31, "O100": -1.3, "Hf112": 2.48, "N114": -1.59}, "gap_eV": {"r²SCAN+rVV10": 2.45, "HSE06-D3(BJ)": 3.55}, "dipole_e_Å": -0.51}, {"state": "the surface without what leaves", "energy_eV": -0.98, "lengths_Å": {"N114–Si72": 1.68}, "bonded_neighbours_Å": {"Si72": "O60 1.63, O90 1.64, O70 1.66, N114 1.68", "N114": "C113 1.45, C115 1.46, Si72 1.68"}, "bader_charges_e": {"Si72": 3.31, "N114": -1.59}, "gap_eV": {"r²SCAN+rVV10": 3.65, "HSE06-D3(BJ)": 4.86}, "dipole_e_Å": -0.69}]}], "rates": {"celsius": [150, 250, 350], "gas_pressure_Pa": 10, "log10_collisions_with_a_site_per_second": [4.1, 4.1, 4.0], "the_whole_molecule": {"vibrations": "estimated", "entropy_of_adsorption_J_per_mol_K_at_250_C_and_1_bar": -252, "desorption": {"log10_prefactor_per_second_at_250_C": 21.0, "arrhenius_activation_energy_eV_at_250_C": {"r²SCAN+rVV10": 1.0, "optB88-vdW": 1.12, "HSE06-D3(BJ)": 0.88, "ωB97M-V": 1.08}, "log10_rate_constant_per_second": {"r²SCAN+rVV10": [9.1, 11.4, 12.9], "rev-vdW-DF2": [12.3, "at once", "at once"], "optB88-vdW": [7.6, 10.2, 11.9], "HSE06-D3(BJ)": [10.5, 12.6, "at once"], "ωB97M-V": [8.2, 10.7, 12.3], "spread": [4.7, null, null]}}, "log10_share_of_sites_taken_if_it_did_not_react": {"r²SCAN+rVV10": [-4.9, -7.3, -8.9], "rev-vdW-DF2": [-8.1, -9.9, -11.0], "optB88-vdW": [-3.5, -6.1, -7.9], "HSE06-D3(BJ)": [-6.4, -8.5, -9.9], "ωB97M-V": [-4.1, -6.6, -8.3], "spread": [4.6, 3.8, 3.1]}}, "reactions": [{"equation": "O–H* + Hf(NMe₂)₄ → O–Hf(NMe₂)₃* + HNMe₂"}, {"equation": "[CHO₂]* + Hf(NMe₂)₄ → NMe₂* + [CHO₂]Hf(NMe₂)₃, where the inhibitor's group is in square brackets", "vibrations": "estimated", "over_its_transition_state_from_the_bound_molecule": {"log10_prefactor_per_second_at_250_C": 11.7, "log10_rate_constant_per_second": {"r²SCAN+rVV10": [0.9, 3.0, 4.4], "rev-vdW-DF2": [0.1, 2.3, 3.9], "optB88-vdW": [0.8, 2.9, 4.3], "HSE06-D3(BJ)": [-1.3, 1.2, 2.9], "ωB97M-V": [1.6, 3.5, 4.8], "spread": [2.9, 2.3, 1.9]}}, "log10_rate_per_site_per_second_if_it_were_the_only_reaction": {"r²SCAN+rVV10": [-4.0, -4.3, -4.5], "rev-vdW-DF2": [-8.0, -7.5, -7.2], "optB88-vdW": [-2.7, -3.2, -3.6], "HSE06-D3(BJ)": [-7.7, -7.3, -7.0], "ωB97M-V": [-2.5, -3.1, -3.5], "spread": [5.5, 4.4, 3.7]}}]}}, "run_times": ["annealing of the layer with the learned potential PET-MAD and D3(BJ), 2 runs (111 to 113 atoms): 587 to 682 s each on 16 vCPUs (AMD EPYC, Intel Xeon).", "search for the precursor's poses on the layer with the learned potential PET-MAD and D3(BJ), 2 runs (148 to 150 atoms): 907 to 932 s each on 16 vCPUs (AMD EPYC).", "search for the precursor's reaction in the layer with the learned potential PET-MAD and D3(BJ), 3 runs (148 to 150 atoms): 3,515 to 3,964 s each on 16 vCPUs (AMD EPYC).", "r²SCAN+rVV10 relaxation of a molecule in the DFT code, with the learned potential PET-MAD choosing the steps, 3 runs (32 to 37 atoms): 70 to 141 s each on 16 vCPUs (AMD EPYC, Intel Xeon).", "r²SCAN+rVV10 single point of a molecule in the DFT code, with a search for lower electronic states, 3 runs (32 to 37 atoms): 54 to 115 s each on 16 vCPUs (AMD EPYC, Intel Xeon).", "r²SCAN+rVV10 relaxation, with the learned potential PET-MAD choosing the steps, 20 runs (111 to 150 atoms): 33 to 412 s each on 16 vCPUs (AMD EPYC, Intel Xeon).", "anneals by molecular dynamics, and relaxations with a learned potential, and not DFT, 5 runs (148 to 150 atoms): 134 to 162 s each on one shared H100.", "r²SCAN+rVV10 single point, with a search for lower electronic states, 14 runs (111 to 150 atoms): 60 to 233 s each on 16 vCPUs (AMD EPYC, Intel Xeon).", "r²SCAN+rVV10 search for a saddle in the DFT code, with the learned potential PET-MAD choosing the steps, 6 runs (148 to 150 atoms): 134 to 1,024 s each on 16 vCPUs (AMD EPYC, Intel Xeon).", "rev-vdW-DF2 single point, with a search for lower electronic states, 2 runs (111 to 113 atoms): 46 to 68 s each on 16 vCPUs (Intel Xeon).", "optB88-vdW single point, with a search for lower electronic states, 2 runs (111 to 113 atoms): 35 to 61 s each on 16 vCPUs (AMD EPYC, Intel Xeon).", "HSE06-D3(BJ) single point, with a search for lower electronic states, 2 runs (111 to 113 atoms): 165 to 172 s each on 16 vCPUs (AMD EPYC).", "ωB97M-V single point, with a search for lower electronic states, 2 runs (111 to 113 atoms): 749 to 1,063 s each on 16 vCPUs (Intel Xeon).", "rev-vdW-DF2 single point of a molecule in the DFT code, with a search for lower electronic states, 3 runs (32 to 37 atoms): 31 to 110 s each on 16 vCPUs (AMD EPYC, Intel Xeon).", "optB88-vdW single point of a molecule in the DFT code, with a search for lower electronic states, 3 runs (32 to 37 atoms): 23 to 214 s each on 16 vCPUs (AMD EPYC, Intel Xeon).", "HSE06-D3(BJ) single point of a molecule in the DFT code, with a search for lower electronic states (37 atoms): 22 s on one H200.", "ωB97M-V single point of a molecule in the DFT code, with a search for lower electronic states (37 atoms): 55 s on one H200.", "HSE06-D3(BJ) single point of a molecule in the DFT code, with a search for lower electronic states, 2 runs (32 atoms): 82 to 117 s each on 16 vCPUs (AMD EPYC, Intel Xeon).", "ωB97M-V single point of a molecule in the DFT code, with a search for lower electronic states, 2 runs (32 atoms): 247 to 547 s each on 16 vCPUs (AMD EPYC, Intel Xeon).", "rev-vdW-DF2 single points on 5 structures in the DFT code, with a search for lower electronic states (150 atoms): 773 s on 16 vCPUs (Intel Xeon).", "optB88-vdW single points on 5 structures in the DFT code, with a search for lower electronic states (150 atoms): 792 s on 16 vCPUs (Intel Xeon).", "HSE06-D3(BJ) single points on 5 structures in the DFT code, with a search for lower electronic states (150 atoms): 2,601 s on 16 vCPUs (Intel Xeon).", "ωB97M-V single points on 5 structures in the DFT code, with a search for lower electronic states (150 atoms): 5,665 s on 16 vCPUs (Intel Xeon).", "r²SCAN+rVV10 force constants by finite differences in the DFT code, 5 runs (37 to 150 atoms): 632 to 2,943 s each on 16 vCPUs (AMD EPYC, Intel Xeon).", "r²SCAN+rVV10 relaxation of a molecule in the DFT code, with the learned potential PET-MAD choosing the steps (10 atoms): 20 s on 8 vCPUs (AMD EPYC).", "r²SCAN+rVV10 single point of a molecule in the DFT code, with a search for lower electronic states (10 atoms): 21 s on 8 vCPUs (AMD EPYC).", "rev-vdW-DF2 single point of a molecule in the DFT code, with a search for lower electronic states (10 atoms): 14 s on 8 vCPUs (AMD EPYC).", "optB88-vdW single point of a molecule in the DFT code, with a search for lower electronic states (10 atoms): 15 s on 8 vCPUs (AMD EPYC).", "HSE06-D3(BJ) single point of a molecule in the DFT code, with a search for lower electronic states (10 atoms): 18 s on 8 vCPUs (AMD EPYC).", "ωB97M-V single point of a molecule in the DFT code, with a search for lower electronic states (10 atoms): 42 s on 8 vCPUs (AMD EPYC).", "rev-vdW-DF2 single points on 7 structures in the DFT code, with a search for lower electronic states (148 atoms): 522 s on 16 vCPUs (Intel Xeon).", "optB88-vdW single points on 7 structures in the DFT code, with a search for lower electronic states (148 atoms): 308 s on 16 vCPUs (AMD EPYC).", "HSE06-D3(BJ) single points on 7 structures in the DFT code, with a search for lower electronic states (148 atoms): 3,295 s on 16 vCPUs (Intel Xeon).", "a run of the DFT code that needed more memory (148 atoms): 2,056 s on 16 vCPUs (AMD EPYC).", "ωB97M-V single points on 7 structures in the DFT code, with a search for lower electronic states (148 atoms): 4,124 s on 32 vCPUs (AMD EPYC)."]}